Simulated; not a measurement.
{"material": "amorphous SiO₂/largely crystalline HfO₂ with an oxide layer of 50% Li and 50% Ta", "family": "dipole layers between amorphous silica and largely crystalline hafnia", "design": {"dopant": "Li", "codopant": "Ta", "share": 50}, "added_cations_1e14_per_cm2": {"Li": 3.63, "Ta": 3.63}, "method": "Learned potentials made this structure. NEP89 quenched the two films, and PET-MAD relaxed them, and then, with every mass set to 25 u, melted the middle of the stack at 5000 K, held it at 3200 K for 4.5 ps, cooled it to 1400 K in 9 ps and then to 100 K, and relaxed it. r²SCAN in our DFT code at 500 eV (PAW, Γ point, dipole correction) then relaxed it for up to 12 steps, towards 0.12 eV/Å. Atoms tagged 0 stayed where the potentials put them, and those tagged 2 moved as one body. The undoped stacks' and crystalline oxides' values were calculated beforehand in our DFT code, with the same PAW files. A threshold shift is the vacuum step of a blank, which is the same stack with a layer of HfO₂, less this stack's.", "check_against_measurements": {"summary": "This method missed its check against measured shifts twice. At first, against the stack with no layer, only three of La, Al, Y, Mg and Sc had the right sign, where four were asked. The blank was brought in after that, and Ti, Ta, Sr and three lanthanides were tried, the last with Y standing in for them in the melt. Differences between layers were then 0.32 V off (root mean square), where 0.25 was allowed and predicting no change gives 0.44. Against the blank, ten of the 11 shifts were too negative, and two of the three measured as positive weren't reproduced. The most negative shift was about twice the largest reported for it, and for the four new elements with negative measured shifts, differences were no better than predicting none. So the check supports a large change's direction, and not its size. Most measured doses are unknown, and two values are inferred from abstracts. The other elements, and the gap, thickness and energy, are unchecked.", "properties": {"threshold shift": {"bar": "missed, with differences between layers 0.32 V off, where 0.25 was allowed and predicting no change gives 0.44, and two of three measured positive shifts not reproduced", "least_change_taken_as_resolved": "0.75 V"}}}, "limits": "There is no silicon channel, gate metal or fixed charge, and the layer was put at the interface by hand. The potentials have no explicit long-range electrostatics. PET-MAD's energies favour large dipoles more than r²SCAN's do, so it probably exaggerates differences between layers. The slab's free faces can set its gap. The melt's height is fixed by an assumed volume for each oxide, which the added thickness mostly repeats.", "zero_of_the_shifts": "The blank only adds HfO₂ to HfO₂, which should shift nothing, yet its vacuum step lies 0.26 ± 0.05 V from that of the stack with no layer, for an unknown cause. So the zero of these shifts is unsure by about that much, and those from the blank were mostly more negative than the measured ones.", "cells": 128, "threshold_shift_V": {"mean": -0.584, "standard_error": 0.069}, "added_thickness_angstrom": {"mean": 2.127, "standard_error": 0.021}, "slab_gap_r2SCAN_plus_HSE06_opening_eV": {"mean": 4.756, "standard_error": 0.064}, "energy_per_cation_from_crystalline_oxide_eV": {"mean": -0.3, "standard_error": 0.029}, "single_cells_shifts_V": [-0.49, -0.85, 0.13, -1.57, -1.26, 0.47, -0.94, -0.21, -1.33, -0.48, -0.8, -1.62, -1.27, -0.53, 0.5, -0.03, -1.07, -1.0, 0.33, -1.74, -1.19, -0.51, -1.41, -1.26, -0.6, 0.14, -0.26, -1.49, 0.53, 0.01, -0.9, -1.46, -1.83, 1.69, 0.69, -1.77, -1.76, 1.07, -1.48, -0.0, -0.8, 1.19, -1.64, -1.99, 0.29, 0.77, -1.83, -0.78, 0.27, -1.75, -1.52, -1.39, -1.49, 0.2, -0.82, -0.38, 0.38, -0.36, 0.22, -0.53, -0.73, -0.21, -0.46, -0.77, -1.08, -0.44, -0.89, -0.31, -0.38, -0.34, -2.12, -0.55, 0.15, -0.17, 0.57, -0.72, -0.34, 0.14, 0.51, -2.35, -0.51, 0.48, -1.88, -0.74, -1.05, -0.16, -1.9, -0.14, -0.05, -0.19, -0.52, -0.74, -0.07, 0.71, -0.57, -0.61, 0.11, -0.65, -0.76, -0.86, -0.74, -1.38, -0.98, 0.06, 0.05, 0.02, -1.47, -0.11, -1.8, -0.61, -0.8, -1.77, 0.86, -1.01, -0.9, -0.14, -0.63, -0.94, -0.44, -0.28, -1.36, 0.2, -0.17, -1.25, -0.7, 0.16, 0.53, -1.03], "report": "Means over 128 cells, each ± its standard error. Of its oxygens, 46% also bind Si and 54% Hf. Its depths have a standard deviation of 2.7 Å.\nTa: effective coordination number 4.8, with Ta–O bonds of 1.93 Å. Of its oxygens, 28% also bind Si and 61% Hf. Its depths have a standard deviation of 1.5 Å.\nAgainst the stack with no layer, Si–O–Si bridges change by −1.0 ± 0.2 a cell, and oxygens on just one Si by +2.3 ± 0.3. Against the blank, whose HfO₂ itself opens about two bridges, they change by +1.0 ± 0.2 and −1.8 ± 0.3.\nThickness added to the stack with no layer: +2.13 ± 0.02 Å. The melt was held 2.05 Å taller, by an assumed 28.3 Å³ for each added cation with its oxygen, so this thickness mostly repeats an input.\nGap of the whole slab: 4.76 ± 0.06 eV, against 5.09 in the blank. It is r²SCAN's mean of 3.68 eV, plus the 1.08 eV that HSE06 adds in 4 of the cells.\nIn r²SCAN the highest filled state lies 94% on O, with 40% in the two unmelted outer layers. In r²SCAN the lowest empty state lies 41% on Ta, 38% on O, 18% on Hf, with 19% in the two unmelted outer layers. A state's shares are as our DFT code divides it among the atoms, and another division would give other shares.\nEnergy to take in a cation from Li₂O (space group 225, relaxed in r²SCAN in VASP) and Ta₂O₅ (space group 15, relaxed in r²SCAN in VASP): −0.30 ± 0.03 eV. It includes what the fast quench leaves in the glass.\nr²SCAN's root mean square force on the melted atoms was 0.20 eV/Å before it relaxed them. The largest force left in a cell has a median of 0.10 eV/Å, and is at most 1.87.", "run_times": ["melt and quench of 2 cells with the learned potential PET-MAD, 64 runs (164 atoms): 1,994 to 6,087 s each on 4 vCPUs (AMD EPYC, Intel Xeon).", "r²SCAN relaxation in our DFT code, 128 runs (164 atoms): 133 to 857 s each on 16 vCPUs (AMD EPYC, Intel Xeon).", "HSE06 single point in our DFT code, 4 runs (164 atoms): 592 to 781 s each on 16 vCPUs (AMD EPYC, Intel Xeon)."]}